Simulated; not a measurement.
{"formula": "C15H23NO", "space_group": "C2", "property": "orbital make-up of the electronic states", "method": {"name": "r²SCAN+rVV10, with Löwdin's projections of the states", "program": "our DFT code", "known_error": "In our tests on 61 crystals, our DFT code and VASP agreed within 0.05 eV on a centre and 1 point on a share nine times in ten, but another choice of orbitals often changes a share by 10 to 60% of itself, and typically moves a centre by 0.1 eV, or by 0.3 for an early metal's d and 0.7 for a metal's p."}, "notes": ["Our DFT code projects the states on free atoms' orbitals, made orthogonal by Löwdin's method, and our own script averages over energy, so counts and shares are approximate.", "A shell's centre is the mean energy of the middle 80% of its filled states, over all its element's atoms, and its marks are the means around their 10% and 90% points. Its count includes its share of the bonds, so a formally empty shell has one too.", "What a shell has below the lowest energy that is counted, as in the 2s bands of N, O and F, is left out, so its count can be short.", "Energies are from the valence-band top, and states are counted down to −12 eV. A shell may have gaps between its marks, so its centre is a mean and needn't be a level. Weight in a distant band can pull a mark far out, and the centre too.", "The shares of the highest filled and the lowest empty state are means over any states that are degenerate with them. Those within 0.3 eV can differ, since a flatter band nearby can outweigh that state.", "The rest of the states lies in shells that aren't named, such as most elements' outer s, or in no orbital, as between the atoms.", "The remaining notes are on the crystal's structure and ground state.", "In a crystal of molecules, the gap in r²SCAN+rVV10 was typically 35 to 45% narrower than by G₀W₀ in our tests."], "values": {"filled_shells": {"C 2p": {"electrons_per_atom": 2.9, "centre_eV": -4.55, "lower_mark_eV": -8.6, "upper_mark_eV": -1.5}, "H 1s": {"electrons_per_atom": 0.7, "centre_eV": -4.94, "lower_mark_eV": -9.1, "upper_mark_eV": -2.7}, "O 2p": {"electrons_per_atom": 4.7, "centre_eV": -3.79, "lower_mark_eV": -8.3, "upper_mark_eV": -1.2}, "N 2p": {"electrons_per_atom": 3.5, "centre_eV": -3.2, "lower_mark_eV": -9.3, "upper_mark_eV": -0.1}}, "shares_within_0.3_eV_of_the_valence_band_top_percent": {"N 2p": 42, "C 2p": 39, "O 2p": 8, "H 1s": 3, "the rest": 8}, "shares_within_0.3_eV_of_the_conduction_band_bottom_percent": {"C 2p": 88, "H 1s": 3, "the rest": 9}, "shares_of_the_highest_filled_state_percent": {"N 2p": 45, "C 2p": 35, "O 2p": 9, "H 1s": 4, "the rest": 8}, "shares_of_the_lowest_empty_state_percent": {"C 2p": 83, "H 1s": 4, "the rest": 12}}, "structure": {"cell": {"a": 15.991, "b": 5.78, "c": 14.488, "beta": 95.82}, "sites": [["C", "4c", 0.0288, -0.0047, 0.2134], ["C", "4c", 0.065, 0.0478, 0.3847], ["C", "4c", 0.0784, 0.3778, 0.2758], ["C", "4c", 0.0871, 0.1159, 0.2884], ["C", "4c", 0.1022, 0.4572, 0.9253], ["C", "4c", 0.1091, 0.6279, 0.5954], ["C", "4c", 0.1323, 0.2437, 0.9584], ["C", "4c", 0.1472, 0.5849, 0.8658], ["C", "4c", 0.176, 0.2517, 0.6483], ["C", "4c", 0.1906, 0.4916, 0.6108], ["C", "4c", 0.2077, 0.1591, 0.9316], ["C", "4c", 0.2224, 0.5, 0.838], ["C", "4c", 0.2307, 0.1395, 0.2258], ["C", "4c", 0.2523, 0.2867, 0.8717], ["C", "4c", 0.2447, 0.1338, 0.3297], ["H", "4c", 0.0004, 0.0958, 0.3937], ["H", "4c", 0.0358, 0.0555, 0.7851], ["H", "4c", 0.0143, 0.4279, 0.2867], ["H", "4c", 0.0308, 0.8083, 0.2235], ["H", "4c", 0.0432, 0.5245, 0.9449], ["H", "4c", 0.0478, 0.034, 0.1447], ["H", "4c", 0.0719, 0.8611, 0.3947], ["H", "4c", 0.0609, 0.5259, 0.5551], ["H", "4c", 0.0867, 0.6744, 0.6616], ["H", "4c", 0.1069, 0.1358, 0.4378], ["H", "4c", 0.0973, 0.1428, 0.0046], ["H", "4c", 0.0887, 0.4309, 0.2054], ["H", "4c", 0.121, 0.4753, 0.3252], ["H", "4c", 0.1187, 0.787, 0.5573], ["H", "4c", 0.1239, 0.7518, 0.8405], ["H", "4c", 0.1408, 0.2587, 0.7088], ["H", "4c", 0.14, 0.1512, 0.5943], ["H", "4c", 0.1893, 0.7218, 0.1505], ["H", "4c", 0.2317, -0.006, 0.9578], ["H", "4c", 0.2134, 0.3111, 0.1989], ["H", "4c", 0.2336, 0.2992, 0.3623], ["H", "4c", 0.2357, 0.1652, 0.6684], ["H", "4c", 0.2507, 0.822, 0.4821], ["O", "4c", 0.2212, 0.4704, 0.5202], ["N", "4c", 0.1724, 0.0225, 0.2806]], "relaxed_in": "r²SCAN+rVV10", "starting_structure": "a measured one from the Crystallography Open Database"}, "ground_state": {"method": "r²SCAN+rVV10", "program": "our DFT code", "energy_above_hull_meV_per_atom": 131, "magnetic_order": "none"}, "notes_on_the_results": {"notes": ["The remaining notes are on the crystal's structure and ground state.", "Its volume ends 7% smaller than in the measured structure from which it began. The calculation leaves out thermal and zero-point expansion."]}, "run_times": {"this_property": ["Our DFT code, r²SCAN+rVV10 single point with density of states (80 atoms, 75 k-points, 400-point k-mesh for the density of states): 7.6 min on 16 vCPUs (Intel Xeon)."]}}